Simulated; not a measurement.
{"material": "Ni₂Si on H-terminated diamond(001)", "family": "contacts to diamond", "design": {"semiconductor": "diamond", "face": "(001)", "contact": "Ni2Si", "termination": "H"}, "name": "Ni₂Si on H-terminated diamond(001)", "semiconductor": "diamond", "semiconductor_face": "(001)", "contact": "Ni2Si", "contact_structure": "Co₂Si type", "contact_space_group": "Pnma", "spin": "none, so any magnetic order is left out", "terminating_element": "H", "segregated_element": null, "method": "Periodic cells of alternating semiconductor and contact, each with two interfaces and its own orientation of the contact, which takes the strain. The learned potential PET-MAD chose each cell's endings and arrangement. Our DFT code then relaxed all but the semiconductor's middle in r²SCAN (PAW, 480 eV). A barrier joins r²SCAN's Fermi level to the bulk's HSE06 band edges through the electrostatic potential in that middle, with spin–orbit coupling in the valence edge. It and the interface energy are means of the cell's two interfaces. The interface energy is against the bulk semiconductor and the strained contact, whose strain energy is the learned potential's, at the chemical potentials given, which are in the middle of any range that is left free, and against the pure element for any added atoms. That with no reservoir has each cell at the potentials that favour it least, of those that the two crystals allow. A relaxation has settled once its forces are under 0.12 eV/Å and the next step promises under 0.03 eV, or once they are under 0.35 eV/Å and two steps have gained under 0.03 eV.", "check_against_measurements": {"summary": "This method failed its comparison with measurements on such contacts. Against published hole barriers of 38 contacts on bare or terminated diamond, it was 0.62 eV off (root mean square), and 0.31 eV too high on average. The difference between two contacts or terminations was 0.66 eV off, which ties with the 0.67 eV of predicting none. Compounds and interface energies are unchecked. That comparison came before terminated faces were made to keep their order, and a rerun of most of those cases was no better. The calculated gap is 5.30 eV, against a measured 5.47 (as quoted by Baumann and Nemanich, Journal of Applied Physics 83, 2072, 1998). So these values are this method's, and aren't known to be a real contact's.", "properties": {}}, "notes": ["every interface is clean and at 0 K; the search lets the outer 3 to 4 Å of each crystal mix, which for a reactive metal can take up most or all of the contact, as that may be only 11 Å thick", "the search is short and can miss the lowest arrangement, and the barriers have no image lowering or band bending", "the k-mesh is shifted to leave out the zone's centre, so states at a band's very edge aren't sampled; a negative barrier means that the Fermi level lies in the band, and its size is rough", "VASP supplied the band edges' small steps from the k-mesh to the true extrema, and the spin–orbit shift", "each face has one terminating atom for each of its outer atoms, and the search favoured arrangements that keep that layer on it under the contact"], "caution": "Some of these results are doubtful; see the notes after them.", "electron_barrier_eV": 4.92, "hole_barrier_eV": 0.38, "hse06_band_gap_eV": 5.3, "interface_energy_J_per_m2": 2.09, "interface_energy_with_no_reservoir_J_per_m2": 2.17, "values_are": "means over the cells", "cells_without_a_result": 0, "barrier_standard_error_eV": 0.1, "barrier_standard_error_is": "from the 0.14 eV by which such a contact's cells usually scatter", "chemical_potentials_against_the_elements_eV": {"C": 0.0, "Ni": -0.4, "Si": -0.79}, "cells": [{"contact_face": "(100)", "contact_strains_percent": [1.6, -3.7], "area_angstrom2": 50.7, "formula": "C184H16Ni48Si24", "electron_barrier_eV": 4.89, "hole_barrier_eV": 0.41, "interface_energy_J_per_m2": 1.98, "k_mesh": [4, 4, 1], "largest_force_eV_per_angstrom": 0.317, "relaxation_settled": true, "thickest_mixed_layer_angstrom": 0.0, "contact_atoms": 72, "contact_atoms_over_3.6_angstrom_from_the_semiconductors": 68, "structure_from_the_learned_potential": {"lattice_angstrom": [[5.035, 5.035, 0.0], [-5.035, 5.035, 0.0], [-3.104, 1.9, 39.92]], "species": ["Si", "Si", "Ni", "Ni", "Ni", "Ni", "Ni", "Ni", "Ni", "Ni", "Si", "Si", "Ni", "Ni", "Si", "Si", "Ni", "Ni", "H", "H", "H", "H", "H", "H", "H", "H", "C", "C", "C", "C", "C", "C", "C", "C", "C", "C", "C", "C", "C", "C", "C", "C", "C", "C", "C", "C", "C", "C", "C", "C", "C", "C", "C", "C", "C", "C", "C", "C", "C", "C", "C", "C", "C", "C", "C", "C", "C", "C", "C", "C", "C", "C", "C", "C", "C", "C", "C", "C", "C", "C", "C", "C", "C", "C", "C", "C", "C", "C", "C", "C", "C", "C", "C", "C", "C", "C", "C", "C", "C", "C", "C", "C", "C", "C", "C", "C", "C", "C", "C", "C", "C", "C", "C", "C", "C", "C", "C", "C", "C", "C", "C", "C", "C", "C", "C", "C", "C", "C", "C", "C", "C", "C", "C", "C", "C", "C", "C", "C", "C", "C", "C", "C", "C", "C", "C", "C", "C", "C", "C", "C", "C", "C", "C", "C", "C", "C", "C", "C", "C", "C", "C", "C", "C", "C", "C", "C", "C", "C", "C", "C", "C", "C", "C", "C", "C", "C", "C", "C", "C", "C", "C", "C", "C", "C", "C", "C", "C", "C", "C", "C", "C", "C", "C", "C", "C", "C", "C", "C", "C", "C", "C", "C", "C", "C", "C", "C", "C", "C", "C", "C", "H", "H", "H", "H", "H", "H", "H", "H", "Ni", "Ni", "Si", "Si", "Ni", "Ni", "Si", "Si", "Ni", "Ni", "Ni", "Ni", "Ni", "Ni", "Ni", "Ni", "Si", "Si", "Si", "Si", "Ni", "Ni", "Ni", "Ni", "Ni", "Ni", "Ni", "Ni", "Si", "Si", "Si", "Si", "Ni", "Ni", "Ni", "Ni", "Ni", "Ni", "Ni", "Ni", "Si", "Si", "Si", "Si", "Ni", "Ni", "Ni", "Ni", "Ni", "Ni", "Ni", "Ni", "Si", "Si"], "cartesian_positions_angstrom": [[-0.448, 8.391, -15.933], [2.072, 5.871, -15.932], [-3.832, 5.005, -15.842], [-1.315, 2.486, -15.838], [-2.053, 6.784, -15.26], [0.468, 4.262, -15.258], [1.37, 7.691, -14.713], [3.89, 5.175, -14.711], [-1.956, 4.364, -14.232], [0.564, 1.846, -14.228], [-0.394, 5.926, -13.588], [2.122, 3.406, -13.562], [1.811, 5.612, -13.54], [-0.709, 8.129, -13.538], [-4.107, 4.731, -13.504], [-1.588, 2.216, -13.495], [-0.007, 3.798, -12.86], [-2.519, 6.316, -12.859], [0.004, 3.794, -10.742], [-2.512, 6.267, -10.744], [0.008, 6.268, -10.72], [2.527, 3.79, -10.721], [0.002, 1.236, -10.723], [2.512, 6.261, -10.714], [-0.006, 8.832, -10.715], [-2.514, 3.792, -10.714], [0.006, 5.837, -9.717], [0.009, 4.226, -9.714], [0.002, 0.807, -9.717], [2.521, 4.22, -9.718], [2.519, 5.833, -9.709], [-2.516, 5.837, -9.715], [-0.0, 9.263, -9.711], [-2.516, 4.226, -9.712], [1.266, 3.867, -8.906], [-1.253, 3.867, -8.911], [-3.773, 6.197, -8.906], [3.779, 6.192, -8.904], [-1.256, 6.196, -8.912], [1.261, 6.196, -8.902], [3.777, 3.866, -8.906], [-3.777, 3.868, -8.904], [1.261, 2.514, -8.094], [-1.253, 2.512, -8.098], [1.257, 7.55, -8.094], [-1.261, 7.547, -8.097], [1.263, 5.032, -7.913], [-1.257, 5.032, -7.918], [3.782, 5.028, -7.915], [-3.773, 5.032, -7.915], [0.003, 2.513, -7.166], [2.521, 2.516, -7.167], [2.52, 7.548, -7.171], [-0.002, 7.548, -7.167], [0.003, 10.067, -7.062], [0.002, 5.034, -7.065], [-2.515, 5.033, -7.062], [2.523, 5.032, -7.063], [-2.519, 6.308, -6.225], [0.001, 3.76, -6.226], [0.001, 1.27, -6.221], [0.001, 6.305, -6.224], [0.0, 8.792, -6.224], [-2.519, 3.756, -6.226], [2.52, 3.758, -6.224], [2.519, 6.307, -6.224], [-1.259, 6.307, -5.339], [1.26, 1.274, -5.335], [-1.258, 1.274, -5.336], [1.26, 3.763, -5.34], [-1.259, 3.762, -5.338], [1.259, 8.793, -5.337], [1.259, 6.308, -5.336], [-1.258, 8.796, -5.336], [-3.776, 5.032, -4.456], [3.776, 5.036, -4.455], [-1.258, 5.035, -4.454], [1.259, 5.033, -4.454], [1.259, 2.52, -4.443], [-1.259, 7.55, -4.443], [-1.259, 2.518, -4.443], [1.259, 7.552, -4.441], [0.0, 0.0, -3.561], [0.0, 2.518, -3.561], [-2.518, 2.518, -3.561], [-2.518, 5.036, -3.561], [2.518, 2.518, -3.561], [2.518, 5.036, -3.561], [0.0, 5.036, -3.561], [0.0, 7.553, -3.561], [0.0, 1.259, -2.67], [0.0, 3.777, -2.67], [-2.518, 3.777, -2.67], [-2.518, 6.294, -2.67], [2.518, 3.777, -2.67], [2.518, 6.294, -2.67], [0.0, 6.294, -2.67], [0.0, 8.812, -2.67], [-3.777, 3.777, -1.78], [1.259, 1.259, -1.78], [-1.259, 1.259, -1.78], [-1.259, 3.777, -1.78], [-1.259, 6.294, -1.78], [3.777, 3.777, -1.78], [1.259, 3.777, -1.78], [1.259, 6.294, -1.78], [-3.777, 5.036, -0.89], [1.259, 2.518, -0.89], [-1.259, 2.518, -0.89], [-1.259, 5.036, -0.89], [-1.259, 7.553, -0.89], [3.777, 5.036, -0.89], [1.259, 5.036, -0.89], [1.259, 7.553, -0.89], [-2.518, 2.518, 0.0], [-2.518, 5.036, 0.0], [0.0, 0.0, 0.0], [0.0, 2.518, 0.0], [0.0, 5.036, 0.0], [0.0, 7.553, 0.0], [2.518, 2.518, 0.0], [2.518, 5.036, 0.0], [-2.518, 3.777, 0.89], [-2.518, 6.294, 0.89], [0.0, 1.259, 0.89], [0.0, 3.777, 0.89], [0.0, 6.294, 0.89], [0.0, 8.812, 0.89], [2.518, 3.777, 0.89], [2.518, 6.294, 0.89], [-1.259, 1.259, 1.78], [-1.259, 3.777, 1.78], [-3.777, 3.777, 1.78], [1.259, 1.259, 1.78], [1.259, 3.777, 1.78], [1.259, 6.294, 1.78], [-1.259, 6.294, 1.78], [3.777, 3.777, 1.78], [-1.259, 2.518, 2.67], [-1.259, 5.036, 2.67], [-3.777, 5.036, 2.67], [1.259, 2.518, 2.67], [1.259, 5.036, 2.67], [1.259, 7.553, 2.67], [-1.259, 7.553, 2.67], [3.777, 5.036, 2.67], [0.0, 0.0, 3.561], [0.0, 2.518, 3.561], [-2.518, 2.518, 3.561], [-2.518, 5.036, 3.561], [2.518, 2.518, 3.561], [2.518, 5.036, 3.561], [0.0, 5.036, 3.561], [0.0, 7.553, 3.561], [-2.52, 6.294, 4.443], [2.519, 3.777, 4.443], [2.518, 6.294, 4.445], [0.001, 8.813, 4.455], [-2.518, 3.776, 4.443], [0.001, 6.295, 4.454], [-0.001, 1.258, 4.453], [-0.003, 3.775, 4.458], [3.762, 3.775, 5.339], [1.274, 3.777, 5.336], [-3.761, 3.775, 5.338], [-1.274, 6.292, 5.338], [-3.764, 6.296, 5.34], [1.272, 6.294, 5.338], [3.763, 6.294, 5.34], [-1.277, 3.78, 5.34], [1.274, 5.035, 6.225], [-1.276, 7.552, 6.226], [1.271, 7.552, 6.23], [-1.274, 2.519, 6.226], [-1.275, 5.034, 6.23], [3.763, 5.035, 6.227], [1.272, 2.521, 6.227], [-3.763, 5.035, 6.228], [-0.004, 7.553, 7.067], [-0.001, -0.001, 7.066], [0.002, 5.035, 7.066], [-0.002, 2.52, 7.066], [2.517, 2.519, 7.17], [2.517, 5.036, 7.17], [2.517, 7.554, 7.171], [-2.52, 5.032, 7.171], [-0.001, 6.295, 7.916], [-0.002, 1.259, 7.912], [-0.004, 3.778, 7.917], [-0.004, 8.813, 7.917], [-2.523, 6.293, 8.094], [-2.521, 3.774, 8.099], [2.512, 3.778, 8.095], [2.516, 6.295, 8.098], [1.158, 1.261, 8.902], [1.159, 3.774, 8.903], [-1.167, 3.776, 8.904], [-1.169, 6.299, 8.898], [1.161, 6.297, 8.907], [-1.165, 1.256, 8.908], [1.16, 8.81, 8.908], [-1.172, 8.811, 8.908], [-4.228, 5.036, 9.713], [-0.811, 5.038, 9.704], [0.793, 7.553, 9.712], [0.803, 2.517, 9.714], [4.23, 5.032, 9.71], [0.803, 5.035, 9.704], [-0.818, 7.55, 9.714], [-0.812, 2.517, 9.714], [-1.237, 5.049, 10.711], [-3.806, 5.037, 10.72], [-1.244, 7.555, 10.72], [1.225, 5.031, 10.711], [1.23, 2.521, 10.72], [-1.236, 2.519, 10.718], [1.221, 7.563, 10.743], [3.801, 5.033, 10.741], [1.245, 7.54, 12.864], [3.763, 5.014, 12.864], [-2.21, 4.084, 13.504], [0.312, 1.566, 13.515], [1.951, 3.206, 13.543], [-0.566, 5.721, 13.547], [1.639, 5.411, 13.573], [-0.883, 7.925, 13.607], [-1.838, 1.935, 14.234], [-4.355, 4.455, 14.24], [-2.647, 6.162, 14.72], [-0.131, 3.641, 14.719], [0.782, 7.066, 15.262], [3.294, 4.554, 15.263], [-2.478, 3.812, 15.844], [0.039, 1.293, 15.85], [-0.824, 5.463, 15.939], [1.691, 2.948, 15.939], [2.907, 6.679, 16.476], [0.39, 9.196, 16.48], [1.283, 5.056, 16.705], [-1.234, 7.573, 16.698], [-0.479, 3.295, 17.223], [-2.994, 5.813, 17.223], [1.138, 7.427, 17.755], [3.655, 4.91, 17.755], [-0.636, 5.654, 18.284], [1.882, 3.136, 18.283], [-2.278, 4.012, 18.441], [0.241, 1.494, 18.441], [1.501, 5.272, 19.001], [-1.016, 7.791, 18.997], [3.144, 6.915, 19.167], [0.626, 9.433, 19.167], [-0.122, 3.648, 19.695], [-2.64, 6.167, 19.695], [0.778, 7.069, 20.231], [3.297, 4.55, 20.231], [-2.486, 3.802, 20.759], [0.032, 1.284, 20.759], [-0.841, 5.447, 20.924], [1.676, 2.928, 20.927], [2.938, 6.706, 21.486], [0.42, 9.225, 21.486], [1.294, 5.065, 21.645], [-1.224, 7.583, 21.645], [-0.481, 3.29, 22.17], [-2.998, 5.808, 22.171], [1.135, 7.422, 22.703], [3.652, 4.904, 22.703], [-0.625, 5.662, 23.222], [1.893, 3.144, 23.226], [-2.248, 4.04, 23.451], [0.271, 1.521, 23.449]]}, "structure_relaxed_in_r2scan": {"lattice_angstrom": [[5.035, 5.035, 0.0], [-5.035, 5.035, 0.0], [-3.097, 1.909, 40.012]], "species": ["Si", "Si", "Ni", "Ni", "Ni", "Ni", "Ni", "Ni", "Ni", "Ni", "Si", "Si", "Ni", "Ni", "Si", "Si", "Ni", "Ni", "H", "H", "H", "H", "H", "H", "H", "H", "C", "C", "C", "C", "C", "C", "C", "C", "C", "C", "C", "C", "C", "C", "C", "C", "C", "C", "C", "C", "C", "C", "C", "C", "C", "C", "C", "C", "C", "C", "C", "C", "C", "C", "C", "C", "C", "C", "C", "C", "C", "C", "C", "C", "C", "C", "C", "C", "C", "C", "C", "C", "C", "C", "C", "C", "C", "C", "C", "C", "C", "C", "C", "C", "C", "C", "C", "C", "C", "C", "C", "C", "C", "C", "C", "C", "C", "C", "C", "C", "C", "C", "C", "C", "C", "C", "C", "C", "C", "C", "C", "C", "C", "C", "C", "C", "C", "C", "C", "C", "C", "C", "C", "C", "C", "C", "C", "C", "C", "C", "C", "C", "C", "C", "C", "C", "C", "C", "C", "C", "C", "C", "C", "C", "C", "C", "C", "C", "C", "C", "C", "C", "C", "C", "C", "C", "C", "C", "C", "C", "C", "C", "C", "C", "C", "C", "C", "C", "C", "C", "C", "C", "C", "C", "C", "C", "C", "C", "C", "C", "C", "C", "C", "C", "C", "C", "C", "C", "C", "C", "C", "C", "C", "C", "C", "C", "C", "C", "C", "C", "C", "C", "C", "C", "H", "H", "H", "H", "H", "H", "H", "H", "Ni", "Ni", "Si", "Si", "Ni", "Ni", "Si", "Si", "Ni", "Ni", "Ni", "Ni", "Ni", "Ni", "Ni", "Ni", "Si", "Si", "Si", "Si", "Ni", "Ni", "Ni", "Ni", "Ni", "Ni", "Ni", "Ni", "Si", "Si", "Si", "Si", "Ni", "Ni", "Ni", "Ni", "Ni", "Ni", "Ni", "Ni", "Si", "Si", "Si", "Si", "Ni", "Ni", "Ni", "Ni", "Ni", "Ni", "Ni", "Ni", "Si", "Si"], "cartesian_positions_angstrom": [[-0.431, 8.406, -15.974], [2.088, 5.887, -15.974], [-3.821, 5.014, -15.872], [-1.304, 2.495, -15.869], [-2.026, 6.812, -15.25], [0.493, 4.291, -15.25], [1.354, 7.672, -14.735], [3.874, 5.156, -14.734], [-1.96, 4.356, -14.219], [0.558, 1.84, -14.214], [-0.397, 5.922, -13.526], [2.119, 3.4, -13.505], [1.817, 5.615, -13.541], [-0.703, 8.134, -13.535], [-4.096, 4.739, -13.55], [-1.578, 2.223, -13.543], [-0.018, 3.785, -12.845], [-2.532, 6.299, -12.845], [0.002, 3.783, -10.747], [-2.522, 6.289, -10.741], [0.005, 6.285, -10.713], [2.527, 3.793, -10.717], [0.002, 1.244, -10.726], [2.514, 6.276, -10.724], [-0.009, 8.815, -10.722], [-2.514, 3.796, -10.732], [0.002, 5.849, -9.712], [0.0, 4.232, -9.723], [-0.003, 0.805, -9.725], [2.519, 4.232, -9.718], [2.517, 5.849, -9.716], [-2.519, 5.838, -9.718], [0.001, 9.255, -9.72], [-2.52, 4.22, -9.726], [1.259, 3.872, -8.915], [-1.26, 3.868, -8.917], [-3.781, 6.205, -8.915], [3.779, 6.204, -8.913], [-1.26, 6.206, -8.91], [1.26, 6.207, -8.904], [3.776, 3.871, -8.909], [-3.776, 3.868, -8.908], [1.253, 2.522, -8.109], [-1.257, 2.518, -8.108], [1.258, 7.557, -8.099], [-1.26, 7.556, -8.102], [1.258, 5.038, -7.92], [-1.257, 5.034, -7.922], [3.772, 5.039, -7.922], [-3.775, 5.036, -7.921], [-0.002, 2.515, -7.175], [2.513, 2.518, -7.179], [2.52, 7.549, -7.179], [-0.0, 7.553, -7.173], [-0.003, 10.067, -7.075], [0.001, 5.032, -7.067], [-2.517, 5.032, -7.071], [2.516, 5.034, -7.067], [-2.515, 6.307, -6.238], [0.0, 3.76, -6.231], [0.003, 1.267, -6.237], [-0.0, 6.307, -6.235], [0.0, 8.799, -6.234], [-2.513, 3.758, -6.239], [2.52, 3.761, -6.232], [2.52, 6.308, -6.236], [-1.258, 6.306, -5.345], [1.262, 1.27, -5.344], [-1.257, 1.269, -5.348], [1.26, 3.762, -5.344], [-1.259, 3.759, -5.341], [1.263, 8.796, -5.35], [1.261, 6.305, -5.348], [-1.256, 8.798, -5.34], [-3.777, 5.03, -4.458], [3.778, 5.037, -4.455], [-1.259, 5.035, -4.457], [1.258, 5.034, -4.456], [1.259, 2.516, -4.447], [-1.259, 7.549, -4.447], [-1.259, 2.51, -4.447], [1.259, 7.552, -4.45], [0.0, 0.0, -3.561], [0.0, 2.518, -3.561], [-2.518, 2.518, -3.561], [-2.518, 5.036, -3.561], [2.518, 2.518, -3.561], [2.518, 5.036, -3.561], [0.0, 5.036, -3.561], [0.0, 7.553, -3.561], [0.0, 1.259, -2.67], [0.0, 3.777, -2.67], [-2.518, 3.777, -2.67], [-2.518, 6.294, -2.67], [2.518, 3.777, -2.67], [2.518, 6.294, -2.67], [0.0, 6.294, -2.67], [0.0, 8.812, -2.67], [-3.777, 3.777, -1.78], [1.259, 1.259, -1.78], [-1.259, 1.259, -1.78], [-1.259, 3.777, -1.78], [-1.259, 6.294, -1.78], [3.777, 3.777, -1.78], [1.259, 3.777, -1.78], [1.259, 6.294, -1.78], [-3.777, 5.036, -0.89], [1.259, 2.518, -0.89], [-1.259, 2.518, -0.89], [-1.259, 5.036, -0.89], [-1.259, 7.553, -0.89], [3.777, 5.036, -0.89], [1.259, 5.036, -0.89], [1.259, 7.553, -0.89], [-2.518, 2.518, 0.0], [-2.518, 5.036, 0.0], [0.0, 0.0, 0.0], [0.0, 2.518, 0.0], [0.0, 5.036, 0.0], [0.0, 7.553, 0.0], [2.518, 2.518, 0.0], [2.518, 5.036, 0.0], [-2.518, 3.777, 0.89], [-2.518, 6.294, 0.89], [0.0, 1.259, 0.89], [0.0, 3.777, 0.89], [0.0, 6.294, 0.89], [0.0, 8.812, 0.89], [2.518, 3.777, 0.89], [2.518, 6.294, 0.89], [-1.259, 1.259, 1.78], [-1.259, 3.777, 1.78], [-3.777, 3.777, 1.78], [1.259, 1.259, 1.78], [1.259, 3.777, 1.78], [1.259, 6.294, 1.78], [-1.259, 6.294, 1.78], [3.777, 3.777, 1.78], [-1.259, 2.518, 2.67], [-1.259, 5.036, 2.67], [-3.777, 5.036, 2.67], [1.259, 2.518, 2.67], [1.259, 5.036, 2.67], [1.259, 7.553, 2.67], [-1.259, 7.553, 2.67], [3.777, 5.036, 2.67], [0.0, 0.0, 3.561], [0.0, 2.518, 3.561], [-2.518, 2.518, 3.561], [-2.518, 5.036, 3.561], [2.518, 2.518, 3.561], [2.518, 5.036, 3.561], [0.0, 5.036, 3.561], [0.0, 7.553, 3.561], [-2.522, 6.295, 4.45], [2.512, 3.776, 4.445], [2.515, 6.294, 4.45], [-0.003, 8.81, 4.455], [-2.522, 3.777, 4.444], [-0.002, 6.294, 4.456], [0.001, 1.259, 4.458], [-0.006, 3.778, 4.454], [3.758, 3.778, 5.34], [1.267, 3.778, 5.341], [-3.765, 3.777, 5.341], [-1.274, 6.291, 5.344], [-3.765, 6.292, 5.348], [1.267, 6.297, 5.345], [3.763, 6.292, 5.346], [-1.278, 3.782, 5.342], [1.275, 5.037, 6.232], [-1.277, 7.554, 6.227], [1.269, 7.557, 6.234], [-1.274, 2.521, 6.229], [-1.271, 5.036, 6.236], [3.765, 5.032, 6.234], [1.268, 2.52, 6.228], [-3.759, 5.032, 6.234], [-0.006, 7.554, 7.066], [0.004, 0.001, 7.069], [0.004, 5.033, 7.065], [-0.004, 2.519, 7.066], [2.513, 2.52, 7.169], [2.519, 5.036, 7.175], [2.516, 7.553, 7.173], [-2.517, 5.035, 7.178], [0.003, 6.294, 7.913], [0.003, 1.262, 7.918], [0.004, 3.777, 7.918], [0.004, 8.812, 7.919], [-2.515, 6.298, 8.101], [-2.515, 3.773, 8.105], [2.52, 3.778, 8.1], [2.515, 6.295, 8.101], [1.17, 1.263, 8.906], [1.172, 3.775, 8.907], [-1.163, 3.777, 8.908], [-1.163, 6.296, 8.902], [1.17, 6.294, 8.91], [-1.17, 1.258, 8.906], [1.17, 8.813, 8.915], [-1.17, 8.814, 8.909], [-4.219, 5.041, 9.72], [-0.802, 5.037, 9.711], [0.808, 7.551, 9.72], [0.816, 2.519, 9.72], [4.232, 5.036, 9.715], [0.819, 5.033, 9.715], [-0.812, 7.554, 9.712], [-0.806, 2.515, 9.714], [-1.231, 5.041, 10.719], [-3.789, 5.036, 10.724], [-1.246, 7.556, 10.714], [1.258, 5.026, 10.714], [1.26, 2.53, 10.721], [-1.24, 2.516, 10.715], [1.256, 7.548, 10.746], [3.782, 5.032, 10.74], [1.256, 7.55, 12.824], [3.778, 5.027, 12.824], [-2.217, 4.073, 13.522], [0.302, 1.556, 13.528], [1.943, 3.199, 13.513], [-0.572, 5.714, 13.517], [1.642, 5.412, 13.484], [-0.881, 7.926, 13.507], [-1.833, 1.938, 14.19], [-4.349, 4.457, 14.196], [-2.631, 6.177, 14.709], [-0.115, 3.656, 14.709], [0.751, 7.038, 15.225], [3.266, 4.522, 15.225], [-2.49, 3.798, 15.846], [0.027, 1.281, 15.849], [-0.846, 5.442, 15.946], [1.67, 2.926, 15.946], [2.864, 6.636, 16.371], [0.347, 9.154, 16.375], [1.258, 5.029, 16.663], [-1.26, 7.547, 16.66], [-0.511, 3.26, 17.248], [-3.028, 5.777, 17.247], [1.202, 7.49, 17.728], [3.719, 4.973, 17.728], [-0.618, 5.671, 18.282], [1.9, 3.153, 18.281], [-2.231, 4.057, 18.533], [0.287, 1.539, 18.533], [1.554, 5.325, 18.882], [-0.963, 7.843, 18.88], [3.172, 6.942, 19.183], [0.654, 9.46, 19.182], [-0.054, 3.715, 19.765], [-2.573, 6.234, 19.765], [0.715, 7.004, 20.214], [3.234, 4.485, 20.214], [-2.511, 3.777, 20.795], [0.007, 1.259, 20.795], [-0.895, 5.393, 21.099], [1.622, 2.875, 21.101], [2.891, 6.662, 21.445], [0.373, 9.179, 21.444], [1.278, 5.048, 21.697], [-1.24, 7.566, 21.697], [-0.543, 3.228, 22.254], [-3.06, 5.745, 22.255], [1.175, 7.463, 22.734], [3.693, 4.945, 22.735], [-0.597, 5.692, 23.317], [1.921, 3.174, 23.32], [-2.203, 4.086, 23.615], [0.315, 1.567, 23.613]]}}, {"contact_face": "(001)", "contact_strains_percent": [2.1, 2.1], "area_angstrom2": 38.0, "formula": "C120H12Ni30Si16", "electron_barrier_eV": 4.94, "hole_barrier_eV": 0.35, "interface_energy_J_per_m2": 2.2, "rough_electron_barriers_at_the_semiconductors_upper_and_lower_faces_from_the_field_in_its_middle_eV": [4.89, 5.0], "k_mesh": [6, 4, 1], "largest_force_eV_per_angstrom": 0.255, "relaxation_settled": true, "thickest_mixed_layer_angstrom": 0.0, "contact_atoms": 46, "contact_atoms_over_3.6_angstrom_from_the_semiconductors": 44, "structure_from_the_learned_potential": {"lattice_angstrom": [[5.035, 0.0, 0.0], [0.0, 7.553, 0.0], [1.418, -0.005, 35.975]], "species": ["Ni", "Ni", "Si", "Si", "Ni", "Ni", "Ni", "Ni", "Si", "Si", "Ni", "H", "H", "H", "H", "H", "H", "C", "C", "C", "C", "C", "C", "C", "C", "C", "C", "C", "C", "C", "C", "C", "C", "C", "C", "C", "C", "C", "C", "C", "C", "C", "C", "C", "C", "C", "C", "C", "C", "C", "C", "C", "C", "C", "C", "C", "C", "C", "C", "C", "C", "C", "C", "C", "C", "C", "C", "C", "C", "C", "C", "C", "C", "C", "C", "C", "C", "C", "C", "C", "C", "C", "C", "C", "C", "C", "C", "C", "C", "C", "C", "C", "C", "C", "C", "C", "C", "C", "C", "C", "C", "C", "C", "C", "C", "C", "C", "C", "C", "C", "C", "C", "C", "C", "C", "C", "C", "C", "C", "C", "C", "C", "C", "C", "C", "C", "C", "C", "C", "C", "C", "C", "C", "C", "C", "C", "C", "H", "H", "H", "H", "H", "H", "Ni", "Si", "Si", "Ni", "Ni", "Ni", "Ni", "Si", "Si", "Ni", "Ni", "Ni", "Ni", "Si", "Si", "Ni", "Ni", "Ni", "Ni", "Si", "Si", "Ni", "Ni", "Ni", "Ni", "Si", "Si", "Ni", "Ni", "Ni", "Ni", "Si", "Si", "Ni", "Ni"], "cartesian_positions_angstrom": [[3.126, 3.129, -12.999], [3.126, 6.944, -12.999], [1.867, 5.036, -12.302], [1.99, 1.258, -12.172], [4.679, 5.035, -11.922], [4.67, 1.259, -11.833], [1.293, 3.139, -11.118], [1.292, 6.932, -11.117], [3.92, 3.156, -10.821], [3.919, 6.916, -10.821], [2.788, 5.036, -10.292], [2.547, 5.025, -8.076], [5.014, 5.029, -8.067], [2.539, -0.013, -8.054], [5.013, -0.009, -8.053], [2.537, 2.512, -8.056], [5.011, 2.514, -8.06], [4.588, -0.003, -7.047], [4.59, 5.028, -7.059], [2.971, -0.011, -7.05], [2.972, 2.509, -7.055], [4.59, 2.51, -7.052], [2.976, 5.025, -7.053], [2.614, 3.767, -6.242], [2.61, 6.281, -6.244], [4.944, 6.286, -6.244], [4.943, 3.772, -6.245], [2.613, 1.251, -6.242], [4.946, 1.255, -6.24], [1.26, 6.286, -5.423], [1.258, 3.769, -5.429], [1.26, 1.252, -5.425], [3.782, 3.776, -5.255], [3.778, 6.289, -5.258], [3.779, 1.251, -5.256], [1.258, 7.548, -4.497], [1.258, 5.025, -4.498], [1.261, 2.512, -4.499], [3.776, 5.033, -4.404], [3.777, 7.545, -4.405], [3.776, 2.512, -4.409], [2.518, 0.0, -3.561], [2.518, 2.518, -3.561], [2.518, 5.036, -3.561], [0.0, 0.0, -3.561], [0.0, 2.518, -3.561], [0.0, 5.036, -3.561], [2.518, 1.259, -2.67], [2.518, 3.777, -2.67], [2.518, 6.294, -2.67], [0.0, 1.259, -2.67], [0.0, 3.777, -2.67], [5.036, 6.294, -2.67], [3.777, 6.294, -1.78], [3.777, 1.259, -1.78], [3.777, 3.777, -1.78], [1.259, 6.294, -1.78], [1.259, 1.259, -1.78], [1.259, 3.777, -1.78], [3.777, 7.553, -0.89], [3.777, 2.518, -0.89], [3.777, 5.036, -0.89], [1.259, 7.553, -0.89], [1.259, 2.518, -0.89], [1.259, 5.036, -0.89], [0.0, 5.036, 0.0], [0.0, 0.0, 0.0], [0.0, 2.518, 0.0], [2.518, 5.036, 0.0], [2.518, 0.0, 0.0], [2.518, 2.518, 0.0], [0.0, 6.294, 0.89], [0.0, 1.259, 0.89], [0.0, 3.777, 0.89], [2.518, 6.294, 0.89], [2.518, 1.259, 0.89], [2.518, 3.777, 0.89], [1.259, 3.777, 1.78], [1.259, 6.294, 1.78], [1.259, 1.259, 1.78], [3.777, 3.777, 1.78], [3.777, 6.294, 1.78], [3.777, 1.259, 1.78], [1.259, 5.036, 2.67], [1.259, 7.553, 2.67], [1.259, 2.518, 2.67], [3.777, 5.036, 2.67], [3.777, 7.553, 2.67], [3.777, 2.518, 2.67], [2.518, 2.518, 3.561], [2.518, 5.036, 3.561], [2.518, 0.0, 3.561], [5.036, 2.518, 3.561], [5.036, 5.036, 3.561], [5.036, 0.0, 3.561], [2.522, 6.294, 4.443], [2.518, 1.259, 4.442], [2.52, 3.776, 4.442], [5.037, 1.259, 4.455], [0.003, 3.777, 4.456], [5.037, 6.294, 4.457], [3.763, 3.776, 5.336], [3.762, 1.265, 5.336], [1.277, 3.78, 5.338], [1.276, 1.26, 5.335], [1.278, 6.299, 5.335], [3.764, 6.297, 5.341], [1.271, 2.519, 6.223], [3.764, 2.521, 6.227], [1.273, 5.039, 6.225], [3.766, 7.56, 6.224], [3.763, 5.033, 6.225], [1.274, 7.556, 6.227], [0.001, 2.521, 7.066], [5.036, 5.039, 7.064], [0.001, 0.002, 7.065], [2.518, 5.037, 7.166], [2.516, 2.52, 7.165], [2.521, 7.554, 7.164], [-0.0, 1.262, 7.914], [5.035, 6.297, 7.916], [5.029, 3.782, 7.915], [2.513, 1.259, 8.091], [2.514, 3.779, 8.095], [2.516, 6.295, 8.092], [1.161, 1.259, 8.904], [3.867, 1.261, 8.899], [3.866, 3.781, 8.905], [3.868, 6.296, 8.904], [1.165, 6.296, 8.907], [1.16, 3.779, 8.904], [0.8, 5.038, 9.711], [4.224, 2.518, 9.71], [4.224, 5.039, 9.717], [0.803, 2.518, 9.711], [4.221, 7.556, 9.712], [0.8, 0.002, 9.713], [3.796, 2.525, 10.714], [3.799, 5.038, 10.724], [1.231, 2.521, 10.715], [3.791, -0.001, 10.715], [1.23, 5.037, 10.736], [1.228, -0.002, 10.717], [1.688, 5.034, 12.88], [2.813, 6.914, 13.414], [2.816, 3.156, 13.417], [0.189, 6.93, 13.721], [0.19, 3.138, 13.723], [3.565, 1.257, 14.429], [3.572, 5.036, 14.517], [0.886, 1.256, 14.773], [0.764, 5.035, 14.9], [2.025, 3.126, 15.598], [2.027, 6.941, 15.596], [4.528, 6.924, 16.135], [4.526, 3.143, 16.136], [3.269, 1.258, 16.767], [3.28, 5.034, 16.792], [0.941, 1.257, 17.104], [0.979, 5.034, 17.145], [2.68, 6.927, 17.998], [2.68, 3.14, 17.999], [0.369, 6.93, 18.315], [0.37, 3.138, 18.315], [4.14, 1.257, 19.001], [4.159, 5.034, 18.992], [1.624, 1.256, 19.573], [1.643, 5.033, 19.581], [2.89, 6.929, 20.258], [2.89, 3.137, 20.259], [0.165, 6.926, 20.576], [0.165, 3.138, 20.576], [3.462, 1.256, 21.471], [3.501, 5.032, 21.429], [0.755, 1.255, 21.806], [0.767, 5.032, 21.782], [2.014, 6.922, 22.44], [2.013, 3.139, 22.441]]}, "structure_relaxed_in_r2scan": {"lattice_angstrom": [[5.035, 0.0, 0.0], [0.0, 7.553, 0.0], [1.394, -0.012, 36.022]], "species": ["Ni", "Ni", "Si", "Si", "Ni", "Ni", "Ni", "Ni", "Si", "Si", "Ni", "H", "H", "H", "H", "H", "H", "C", "C", "C", "C", "C", "C", "C", "C", "C", "C", "C", "C", "C", "C", "C", "C", "C", "C", "C", "C", "C", "C", "C", "C", "C", "C", "C", "C", "C", "C", "C", "C", "C", "C", "C", "C", "C", "C", "C", "C", "C", "C", "C", "C", "C", "C", "C", "C", "C", "C", "C", "C", "C", "C", "C", "C", "C", "C", "C", "C", "C", "C", "C", "C", "C", "C", "C", "C", "C", "C", "C", "C", "C", "C", "C", "C", "C", "C", "C", "C", "C", "C", "C", "C", "C", "C", "C", "C", "C", "C", "C", "C", "C", "C", "C", "C", "C", "C", "C", "C", "C", "C", "C", "C", "C", "C", "C", "C", "C", "C", "C", "C", "C", "C", "C", "C", "C", "C", "C", "C", "H", "H", "H", "H", "H", "H", "Ni", "Si", "Si", "Ni", "Ni", "Ni", "Ni", "Si", "Si", "Ni", "Ni", "Ni", "Ni", "Si", "Si", "Ni", "Ni", "Ni", "Ni", "Si", "Si", "Ni", "Ni", "Ni", "Ni", "Si", "Si", "Ni", "Ni", "Ni", "Ni", "Si", "Si", "Ni", "Ni"], "cartesian_positions_angstrom": [[3.127, 3.127, -13.003], [3.127, 6.959, -13.003], [1.864, 5.043, -12.331], [1.903, 1.266, -12.282], [4.672, 5.043, -11.983], [4.636, 1.266, -11.895], [1.277, 3.15, -11.178], [1.277, 6.936, -11.178], [3.952, 3.178, -10.854], [3.952, 6.908, -10.854], [2.794, 5.043, -10.306], [2.523, 5.037, -8.066], [5.025, 5.036, -8.062], [2.53, 0.004, -8.057], [5.026, -0.004, -8.054], [2.531, 2.516, -8.059], [5.021, 2.516, -8.051], [4.588, -0.003, -7.053], [4.594, 5.033, -7.058], [2.964, -0.002, -7.053], [2.964, 2.515, -7.055], [4.587, 2.517, -7.048], [2.971, 5.039, -7.05], [2.608, 3.776, -6.251], [2.605, 6.296, -6.247], [4.943, 6.291, -6.244], [4.944, 3.777, -6.243], [2.607, 1.257, -6.246], [4.942, 1.255, -6.246], [1.258, 6.294, -5.438], [1.259, 3.776, -5.434], [1.255, 1.258, -5.438], [3.775, 3.772, -5.254], [3.774, 6.288, -5.255], [3.776, 1.254, -5.254], [1.259, 7.553, -4.504], [1.257, 5.037, -4.502], [1.263, 2.515, -4.501], [3.777, 5.03, -4.404], [3.776, 7.548, -4.405], [3.775, 2.512, -4.404], [2.518, 0.0, -3.561], [2.518, 2.518, -3.561], [2.518, 5.036, -3.561], [0.0, 0.0, -3.561], [0.0, 2.518, -3.561], [0.0, 5.036, -3.561], [2.518, 1.259, -2.67], [2.518, 3.777, -2.67], [2.518, 6.294, -2.67], [0.0, 1.259, -2.67], [0.0, 3.777, -2.67], [5.036, 6.294, -2.67], [3.777, 6.294, -1.78], [3.777, 1.259, -1.78], [3.777, 3.777, -1.78], [1.259, 6.294, -1.78], [1.259, 1.259, -1.78], [1.259, 3.777, -1.78], [3.777, 7.553, -0.89], [3.777, 2.518, -0.89], [3.777, 5.036, -0.89], [1.259, 7.553, -0.89], [1.259, 2.518, -0.89], [1.259, 5.036, -0.89], [0.0, 5.036, 0.0], [0.0, 0.0, 0.0], [0.0, 2.518, 0.0], [2.518, 5.036, 0.0], [2.518, 0.0, 0.0], [2.518, 2.518, 0.0], [0.0, 6.294, 0.89], [0.0, 1.259, 0.89], [0.0, 3.777, 0.89], [2.518, 6.294, 0.89], [2.518, 1.259, 0.89], [2.518, 3.777, 0.89], [1.259, 3.777, 1.78], [1.259, 6.294, 1.78], [1.259, 1.259, 1.78], [3.777, 3.777, 1.78], [3.777, 6.294, 1.78], [3.777, 1.259, 1.78], [1.259, 5.036, 2.67], [1.259, 7.553, 2.67], [1.259, 2.518, 2.67], [3.777, 5.036, 2.67], [3.777, 7.553, 2.67], [3.777, 2.518, 2.67], [2.518, 2.518, 3.561], [2.518, 5.036, 3.561], [2.518, 0.0, 3.561], [5.036, 2.518, 3.561], [5.036, 5.036, 3.561], [5.036, 0.0, 3.561], [2.515, 6.294, 4.441], [2.518, 1.258, 4.443], [2.516, 3.776, 4.443], [5.036, 1.259, 4.457], [-0.002, 3.776, 4.457], [5.035, 6.294, 4.455], [3.758, 3.777, 5.342], [3.76, 1.259, 5.341], [1.274, 3.777, 5.342], [1.275, 1.259, 5.342], [1.273, 6.295, 5.339], [3.759, 6.294, 5.339], [1.274, 2.519, 6.231], [3.763, 2.517, 6.23], [1.273, 5.037, 6.227], [3.762, 7.552, 6.227], [3.761, 5.036, 6.229], [1.275, 7.552, 6.227], [0.0, 2.521, 7.064], [5.036, 5.04, 7.062], [0.002, 0.002, 7.059], [2.516, 5.036, 7.173], [2.519, 2.516, 7.175], [2.517, 7.55, 7.171], [0.004, 1.259, 7.911], [5.039, 6.298, 7.915], [5.037, 3.782, 7.914], [2.522, 1.255, 8.101], [2.521, 3.778, 8.102], [2.525, 6.293, 8.102], [1.171, 1.262, 8.907], [3.872, 1.262, 8.906], [3.87, 3.782, 8.91], [3.872, 6.297, 8.911], [1.176, 6.302, 8.911], [1.173, 3.781, 8.912], [0.812, 5.042, 9.713], [4.226, 2.52, 9.717], [4.227, 5.039, 9.724], [0.812, 2.52, 9.716], [4.228, 7.558, 9.719], [0.814, 0.005, 9.72], [3.793, 2.517, 10.72], [3.796, 5.039, 10.729], [1.244, 2.523, 10.721], [3.798, 0.007, 10.724], [1.253, 5.043, 10.734], [1.244, 0.002, 10.727], [1.666, 5.032, 12.877], [2.824, 6.897, 13.426], [2.824, 3.166, 13.426], [0.15, 6.924, 13.753], [0.151, 3.139, 13.753], [3.509, 1.255, 14.468], [3.543, 5.032, 14.554], [0.778, 1.255, 14.854], [0.735, 5.032, 14.906], [2.001, 3.116, 15.576], [2.001, 6.947, 15.576], [4.505, 6.926, 16.186], [4.505, 3.137, 16.186], [3.226, 1.255, 16.771], [3.233, 5.031, 16.797], [0.934, 1.255, 17.143], [0.96, 5.031, 17.149], [2.663, 6.924, 18.012], [2.663, 3.139, 18.013], [0.385, 6.922, 18.339], [0.385, 3.14, 18.339], [4.139, 1.255, 18.969], [4.147, 5.031, 18.967], [1.621, 1.255, 19.625], [1.63, 5.031, 19.628], [2.904, 6.922, 20.255], [2.904, 3.14, 20.255], [0.146, 6.924, 20.582], [0.146, 3.138, 20.582], [3.453, 1.254, 21.451], [3.478, 5.031, 21.447], [0.71, 1.254, 21.823], [0.716, 5.031, 21.798], [1.99, 6.926, 22.409], [1.99, 3.136, 22.409]]}}], "notes_on_the_results": {"notes": ["at hole barriers under 0.59 eV the Fermi level is inside r²SCAN's own valence band, whose holes may hold the barrier up", "the search could add or remove atoms at the chemical potentials given, as if from a reservoir, and the interface energy includes what that gained; had the two crystals been their only source, with pure elements left over, the same cells would give 2.17 J/m², or less if those elements reacted in turn"]}, "run_times": ["structure search with the learned potential PET-MAD, 3 runs (178 to 272 atoms): 1,395 to 1,769 s each on 16 vCPUs (AMD EPYC).", "r²SCAN relaxation in our DFT code, 2 runs (178 to 272 atoms): 220 to 288 s each on 16 vCPUs (AMD EPYC).", "r²SCAN single point in our DFT code, 2 runs (178 to 272 atoms): 697 to 2,147 s each on 16 vCPUs (Intel Xeon)."]}